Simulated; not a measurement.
{"formula": "BiSbTe3", "space_group": "P2/m", "property": "effective masses", "method": {"name": "r²SCAN+rVV10 without spin–orbit coupling or phonons, as the bare bands' conductivity masses, averaged over each edge's carriers at 300 K", "program": "The DFT code and BoltzTraP2 26.3.1", "known_error": "In our tests on two lead chalcogenides, of whose gaps spin–orbit coupling takes much, masses without it were about four times the measured ones or more."}, "notes": ["The layers lie in the ab plane.", "A carrier's mass is the harmonic mean over directions.", "The distance to the next band is the least at one k-point, among the states within 0.1 eV of the edge.", "Coordinates of k are in the reciprocal axes of the conventional cell.", "The remaining notes are on the crystal's structure and ground state.", "The ground state's two gaps alone don't show whether spin–orbit coupling has inverted the bands.", "Without spin–orbit coupling, the gap in r²SCAN+rVV10 of a compound of Pb, Bi or Po can be far wider than the real one, as it is in PbTe and Bi₂Te₃.", "With spin–orbit coupling a gap in r²SCAN+rVV10 is usually too narrow, unless the bands are inverted, so it needn't be nearer the real one than the gap without."], "caution": "Some of these results are doubtful; see the notes after them.", "structure": {"cell": {"a": 7.521, "b": 4.338, "c": 10.715, "beta": 103.49}, "sites": [["Bi", "2m", 0.3964, 0, 0.1946], ["Sb", "2n", 0.1015, 0.5, 0.8087], ["Te", "1a", 0, 0, 0], ["Te", "1e", 0.5, 0.5, 0], ["Te", "2m", 0.207, 0, 0.6467], ["Te", "2n", 0.2762, 0.5, 0.3593]], "relaxed_in": "r²SCAN+rVV10", "starting_structure": "an ordered model of a disordered alloy, made by putting other elements into a structure from the Materials Project or the Crystallography Open Database and relaxing it with the learned potential PET-OMat"}, "values": {"electron_mass_mₑ": 0.18, "electron_masses_by_direction_mₑ": {"along b": 0.13, "at 4° from a": 0.14, "at 4° from the normal to the ab plane": 0.49}, "electron_mass_within_layers_mₑ": 0.14, "electron_density_of_states_mass_mₑ": 0.23, "effective_density_of_conduction_states_at_300_K_per_cm3": 2.7e+18, "conduction_bottom_at": "Γ", "distance_to_the_next_conduction_band_eV": 0.15, "hole_mass_mₑ": 0.18, "hole_masses_by_direction_mₑ": {"at 5° from a": 0.13, "along b": 0.15, "at 5° from the normal to the ab plane": 0.38}, "hole_mass_within_layers_mₑ": 0.14, "hole_density_of_states_mass_mₑ": 0.17, "effective_density_of_valence_states_at_300_K_per_cm3": 1.8e+18, "valence_top_at": "Γ", "distance_to_the_next_valence_band_eV": 0.94}, "measured": ["Measured on BiSbTe3 (R-3m): hole mass 0.14 m_e (single crystal, cyclotron mass, p-type metallic sample, Shubnikov-de Haas oscillations).", "Measured on BiSbTe3 (R-3m): hole mass 0.14 m_e (single crystal, cyclotron mass, field normal to sample surface, p-type metallic sample, Shubnikov-de Haas oscillations)."], "ground_state": {"method": "r²SCAN+rVV10", "program": "dft", "energy_above_hull_meV_per_atom": 0, "magnetic_order": "none"}, "notes_on_the_results": {"notes": ["Spin–orbit coupling, which is left out, takes much of HSE06's gap, so the real masses may be far from these, and even several times lighter.", "Spin–orbit coupling may invert these bands, which would make these masses false.", "With spin–orbit coupling the conduction bottom is at a point near k = (0, 0, 0.23), so the electrons' masses may differ from these.", "With spin–orbit coupling the valence top is at a point near k = (0.09, 0.09, −0.42), so the holes' masses may differ from these."]}, "run_times": {"this_property": ["r²SCAN+rVV10 single point with band energies, 6 runs (10 atoms, 72 k-points): from 7 s (bands at 48 k-points) to 42 s (bands at 320 k-points) on 16 vCPUs, summing to 1.8 min.", "BoltzTraP2, band interpolation and Boltzmann transport (10 atoms, 6 bands, 837 irreducible k-points): 18 s on 4 vCPUs (AMD EPYC).", "Together these used 31 vCPU-minutes."]}}